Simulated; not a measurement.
{"formula": "BiAlS2", "space_group": "C2/c", "property": "band gap", "method": {"name": "HSE06, without phonons or spin–orbit coupling, but for the values that name the coupling", "program": "dft", "known_error": "In our tests HSE06 closed several narrow gaps, of up to 0.3 eV, and an optical one of 0.75 eV. A zero can also be false where the real crystal has a lower symmetry."}, "notes": ["The calculation keeps the crystal's symmetry, so it could miss a gap that needs orbitals or charges to order, or atoms to pair."], "values": {"band_gap_eV": 0.0, "band_gap_with_spin_orbit_eV": 0.0}, "structure": {"cell": {"a": 16.517, "b": 3.513, "c": 6.126, "beta": 97.52}, "sites": [["Bi", "4e", 0, 0.1985, 0.25], ["Al", "4c", 0.25, 0.25, 0], ["S", "8f", 0.1708, 0.2441, 0.3052]], "relaxed_in": "r²SCAN", "starting_structure": "a calculated one from the Alexandria database"}, "ground_state": {"method": "r²SCAN", "program": "dft", "energy_above_hull_meV_per_atom": 29, "band_gap_eV": 0.0, "band_gap_with_spin_orbit_eV": 0.0, "magnetic_order": "none"}, "notes_on_the_results": {"notes": ["When HSE06 is made self-consistent with spin–orbit coupling, there is still no gap."]}, "run_times": {"this_property": ["HSE06 single point with band energies (8 atoms, 135 k-points, bands at 7 k-points): 2.4 min on 16 vCPUs (AMD EPYC).", "r²SCAN+SOC single point with band energies (8 atoms, 160 k-points, with a search for the band edges over many further k-points): 12 s on 16 vCPUs (AMD EPYC).", "HSE06+SOC single point with band energies (8 atoms, 135 k-points, bands at 2 k-points): 22 min on 16 vCPUs (AMD EPYC).", "Together these used 6.4 vCPU-hours."]}}